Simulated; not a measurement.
{"film": "amorphous In–Zn oxide (In:Zn = 1:2)", "defect": "an oxygen vacancy", "method": "Plane-wave PAW DFT in VASP 6.6.1, with the potentials In_d, Ga_d_GW, Zn, O and H, at 450 eV, in a periodic amorphous cell of about 72 metal atoms, made self-consistent at the one k-point (¼, ¼, ¼). Each run begins with a rough one in PBEsol, which in a charged cell gives a BRMIX warning, as it starts from neutral atoms. Every run is a single point at a structure that r²SCAN relaxed in our DFT code, in a cell that a learned potential had quenched. A defect's structure is a minimum from a search about one site. It needn't be the lowest there, nor its charge the stable one. The cell has one defect for about 100 O, and a uniform background cancels any charge. Its O are matched to the perfect film's by the least movement, which also names any vacant site, and a distance from the defect is from the nearest of that site and its H. r²SCAN and LAK are meta-GGAs, and HSE06 is a screened hybrid. A quadrupole coupling, as NMR sees it, is C_Q = eQV_zz/h, where V_zz is the largest principal value in size of the electric field gradient at the nucleus, with the atoms at rest and no spin. η is that tensor's asymmetry, from 0 to 1, and near 1 the sign of C_Q means little. Q is 2.85783 for ²H, −25.58 for ¹⁷O, 772 for ¹¹⁵In, 107 for ⁷¹Ga and 122 for ⁶⁷Zn, in mb (Pyykkö, Mol. Phys. 116, 1328, 2018), the last good to 8%. The cores are frozen, so their polarisation is left out. The atoms described are any H, any hydroxyl's O, the nearest metal to any H on metal and, where electrons are trapped, the nearby metal or pair of metals whose spheres gain most s electrons in r²SCAN. Beside an H, those must also match the metals that hold the electrons in our DFT code. If that leaves no O or no metal, the most changed one is added, which is that within 4 Å whose 1s level the defect moves most, up or down. In, Ga and Zn count as bonded to O within 2.65, 2.35 and 2.5 Å, and to H within 2.45, 2.2 and 2.25, and H to O within 1.3.", "film's_making": "The film is modelled by 7 cubic, periodic and stoichiometric cells of 156 atoms, with no surface and no hydrogen of their own. A learned potential cooled each from a melt, at 10 K/ps from 1,900 to 700 K, at no pressure. 1 more of this film's cells was dropped for beginning to crystallise. r²SCAN relaxed the cells to zero pressure, though a cube keeps a shear stress of about 1 GPa, and aged them: it put a vacancy (neutral, and +2) or a proton at each O, or a hydride beside each metal atom, relaxed, undid that and relaxed again, and kept any form that was over 0.04 eV lower with no O–O or metal–metal bond. A wider search can still find lower ones. A sputtered or ALD film isn't made so, and its structure may differ.", "known_errors": "Against PySCF's r²SCAN with all electrons in 11 small molecules, the gradients at In, Ga and Zn were on average 10 to 12% too small with the usual potentials, and 2 to 4% with semicore ones, which free the next s and p shells. With either they were about 4% too small at O, and 3% too large at H. In four cells of amorphous InGaZnO₄, semicore potentials raised In's by 10%, Ga's by 9% and Zn's by 4%. No value here is corrected for that. In five defects' cells with the usual potentials, a cutoff of 600 eV or four k-points moved an element's in r²SCAN by under 1% on average. No larger cell was tried, and no second code has repeated a film.", "lab_check": "Against seven measured couplings of Zn, Ga and O in crystalline oxides and hydroxides, r²SCAN's median miss was 20%, which misses our bar of 15%, LAK's 20% and HSE06's 18%. r²SCAN's were 20 to 26% too small at three Ga, 43% at the one Zn, and up to 17% too large at three O. With semicore potentials, which we tried afterwards, its median miss was 18%. We found none at In or H, or in a film.", "series": "Quadrupole couplings: oxygen vacancies in amorphous In–Zn oxide (In:Zn = 1:2)", "cell": {"name": "cell 4, site 88", "atoms_with_no_defect": "In24 Zn48 O84", "side_Å": 12.48, "film's_density_g/cm³": 6.17}, "charge": "0", "metals_about_the_vacant_site_in_the_perfect_film": "In2Zn", "atoms_within_4_Å_of_the_defect_or_described_below,_by_their_numbers_in_this_cell,_xyz_in_Å": "the vacant site: 0.00 0.00 0.00; In 3: 1.22 -0.60 0.83; Zn 30: 0.32 1.36 -0.86; In 6: -0.30 -1.55 -1.43; O 118: -2.03 -1.64 -0.28; O 112: 0.33 -2.49 1.22; Zn 57: -2.74 -0.19 0.89; O 98: 1.33 0.42 2.65; O 89: -0.89 1.71 -2.37; O 105: 0.35 3.03 0.34; Zn 47: 1.28 2.25 1.93; Zn 35: -1.56 -2.41 1.52; O 131: 1.63 -1.54 -2.39; O 109: 3.22 -0.75 0.18; O 122: 1.88 1.90 -2.03; Zn 24: -0.60 0.32 3.29; O 99: -3.01 1.54 0.26; O 72: -2.10 -0.75 2.64; O 146: -1.03 2.12 2.80; O 144: -1.47 -1.23 -3.20; In 11: -1.87 3.15 1.16; Zn 62: -0.58 0.38 -3.84", "nuclei": [{"nucleus": "¹⁷O of atom 118", "is": "the most changed O within 4 Å", "neighbours_(and_how_many_O_each_metal_has)": "Zn at 1.99 Å (4 O), Zn at 2.01 Å (4 O), Zn at 2.01 Å (4 O), In at 2.08 Å (4 O)", "from_the_defect_Å": 2.63, "in_the_perfect_film": "Zn at 1.96 Å (4 O), Zn at 1.98 Å (4 O), Zn at 1.99 Å (4 O), In at 2.09 Å (5 O)", "moved_from_there_Å": 0.22, "in_the_perfect_film_in_r²SCAN": {"C_Q_MHz": 1.82, "η": 0.33}, "C_Q_MHz": {"r²SCAN": 2.26, "LAK": 2.02, "HSE06": 2.41}, "η": {"r²SCAN": 0.74, "LAK": 0.68, "HSE06": 0.76}}, {"nucleus": "¹¹⁵In of atom 3", "is": "a metal with a share of the trapped electrons", "neighbours": "O at 2.09, 2.11 and 2.13 Å; nearest metal Zn at 2.74 Å", "from_the_defect_Å": 1.59, "in_the_perfect_film": "O at 2.06, 2.09, 2.10, 2.10 and 2.29 Å; nearest metal Zn at 2.86 Å", "moved_from_there_Å": 0.56, "s_electrons_gained_in_r²SCAN": 0.11, "in_the_perfect_film_in_r²SCAN": {"C_Q_MHz": -74, "η": 0.73}, "C_Q_MHz": {"r²SCAN": -103, "LAK": -117, "HSE06": -117}, "η": {"r²SCAN": 0.45, "LAK": 0.34, "HSE06": 0.45}}], "other_atoms_within_4_Å": {"columns": "the atom (and its neighbours), its distance from the defect in Å, C_Q in MHz in the perfect film in r²SCAN, the same here in r²SCAN, LAK and HSE06, and η here in r²SCAN", "rows": ["Zn 30 (3 O, was 4 O) 1.64 -18.3 -10.5 -10.9 -10.9 0.39", "In 6 (4 O, was 5 O) 2.13 301 236 238 250 0.54", "O 112 (In2Zn) 2.79 3.10 4.31 3.99 4.53 0.66", "Zn 57 (4 O) 2.89 -23.0 -19.6 -19.8 -20.3 0.77", "O 98 (InZn3) 2.99 1.00 -1.25 1.16 -1.37 0.90", "O 89 (InZn3) 3.05 2.25 -1.95 -1.93 -2.05 0.81", "O 105 (In2Zn2, was In3Zn2) 3.07 -2.46 -1.96 -1.93 -1.91 0.69", "Zn 47 (5 O) 3.23 -17.0 14.7 15.2 15.4 0.90", "Zn 35 (4 O) 3.25 -18.3 -20.9 -21.1 -21.8 0.23", "O 131 (In2Zn2) 3.28 -2.48 -3.28 -2.97 -3.47 0.32", "O 109 (In2Zn2) 3.31 -3.27 -2.48 2.38 -2.61 1.00", "O 122 (In2Zn2) 3.35 -3.95 -3.58 -3.40 -3.77 0.17", "Zn 24 (4 O) 3.36 23.6 20.2 20.7 20.5 0.28", "O 99 (In2Zn2) 3.39 0.99 1.09 1.12 -1.07 0.82", "O 72 (Zn4) 3.46 2.09 2.02 1.93 2.10 0.58", "O 146 (In2Zn2) 3.66 3.82 3.91 3.62 4.14 0.04", "O 144 (InZn3) 3.73 2.88 2.78 2.64 2.92 0.83", "In 11 (6 O) 3.84 186 176 175 184 0.95", "Zn 62 (4 O) 3.90 -14.1 -15.3 -15.5 -15.9 0.34"]}, "run_times": ["r²SCAN ground state, with core levels and field gradients, in VASP, 2 runs (155 to 156 atoms): 673 to 675 s each on 16 vCPUs (AMD EPYC, Intel Xeon).", "LAK ground state, with core levels and field gradients, in VASP (155 atoms): 578 s on 16 vCPUs (AMD EPYC).", "HSE06 ground state, with core levels and field gradients, in VASP (155 atoms): 2,885 s on 16 vCPUs (AMD EPYC)."]}